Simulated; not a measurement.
{"formula": "Sr2ZrF8", "space_group": "I-42m", "property": "band gap", "method": {"name": "HSE06, without phonons or spin–orbit coupling, but for the values that name the coupling", "program": "dft"}, "notes": ["HSE06's band edges were sought on its k-mesh, at points where the ground state's bands lie at or near their edges, and where its own levels pointed to a narrower gap. So a place that symmetry doesn't fix is usually taken from those bands, and is only rough.", "Coordinates of k are in the reciprocal axes of the conventional cell."], "structure": {"cell": {"a": 5.42, "c": 11.668}, "sites": [["Sr", "4e", 0, 0, 0.3318], ["Zr", "2a", 0, 0, 0], ["F", "8i", 0.1708, 0.1708, 0.1572], ["F", "8i", 0.2473, 0.2473, 0.4493]], "relaxed_in": "r²SCAN", "starting_structure": "a calculated one, made by putting other elements into a structure from the Materials Project or the Crystallography Open Database and relaxing it with the learned potential PET-OMat"}, "values": {"band_gap_eV": 8.81, "gap_type": "indirect", "valence_top_at": "near k = (0.31, 0.31, 0)", "conduction_bottom_at": "zone-boundary point k = (0, 0, 1)", "least_direct_gap_eV": 8.94, "least_direct_gap_at": "zone-boundary point k = (0, 0, 1)", "band_gap_with_spin_orbit_eV": 8.8}, "ground_state": {"method": "r²SCAN", "program": "dft", "energy_above_hull_meV_per_atom": 62, "band_gap_eV": 7.25, "magnetic_order": "none"}, "notes_on_the_results": {"notes": ["The gap with spin–orbit coupling is HSE06's, less the 0.01 eV that the coupling takes from the gap in r²SCAN on this structure."], "on_the_method": {"known_error": "In our tests on 19 halides to which it gave over 6 eV, HSE06 was 2 eV narrower than the measured gap on average."}}, "run_times": {"this_property": ["HSE06 single point with band energies (11 atoms, 32 k-points, bands at 4 k-points): 14 s on 16 vCPUs (AMD EPYC).", "r²SCAN+SOC single point with band energies (11 atoms, 75 k-points, with a search for the band edges over many further k-points): 19 s on 16 vCPUs (AMD EPYC).", "Together these used 8.8 vCPU-minutes.", "Of these, the runs added for a study of the band edges with spin–orbit coupling (methods run: r²SCAN+SOC) used 5.1 vCPU-minutes.", "A calculation may also rest on runs that weren't added for it."]}}